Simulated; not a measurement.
{"formula": "Pb0.25Sn0.75O", "space_group": "P4/nmm", "property": "random alloy", "of": {"alloy": "Pb1-xSnxO", "x": 0.75}, "method": {"name": "r²SCAN+rVV10 on a special quasirandom cell of 128 atoms, at 0 K and without the entropy of mixing; the gap is HSE06's without spin–orbit coupling, self-consistent on one k-point, plus what a dense mesh adds in the end members, and with degenerate band edges averaged", "program": "The DFT code, and icet 4.0 for the arrangement", "known_error": "In our tests on 56 compounds of Tl, Pb or Bi, HSE06 without spin–orbit coupling missed the measured gap by 0.5 eV on average, and was usually too wide."}, "notes": ["The distances are means over each shared site's 4 nearest atoms.", "The formation energy is relative to fcc Pb, grey Sn and O₂ molecules."], "structure": {"origin_choice": 2, "cell": {"a": 3.836, "c": 4.871}, "sites": [[{"Pb": 0.25, "Sn": 0.75}, "2c", 0.25, 0.25, 0.2377], ["O", "2a", 0.75, 0.25, 0]], "relaxed_in": "r²SCAN+rVV10", "starting_structure": "one between the relaxed PbO and SnO, both begun in the structure of PbO, which is a measured one from the Crystallography Open Database"}, "values": {"band_gap_eV": 0.63, "band_gap_with_spin_orbit_eV": null, "gap_type": "indirect", "valence_top_at": "Γ", "conduction_bottom_at": "M", "bowing_at_this_x_eV": null, "end_members_gaps_in_this_structure_eV": {"PbO": 1.89, "SnO": 0.27}, "mixing_energy_meV_per_atom": -11.6, "interaction_parameter_eV_per_shared_site": -0.123, "formation_energy_eV_per_atom": -1.399, "density_g_per_cm3": 7.27, "volume_Å3_per_atom": 17.92, "volume_above_vegards_law_percent": 0.7, "mean_nearest_neighbour_distances_Å": {"Pb–O": 2.35, "Sn–O": 2.21}}, "ground_state": {"method": "r²SCAN+rVV10", "program": "dft", "energy_above_hull_meV_per_atom": 66}, "notes_on_the_results": {"notes": ["The gap with spin–orbit coupling has no value, since the coupling may have inverted r²SCAN+rVV10's bands, whose gap is 0.35 eV without it. Taken as it stands, the coupling's change of −0.04 eV would give 0.59 eV.", "The bowing has no value, since SnO's gap is so narrow that its bands may be inverted. Taken as they stand, the gaps would give 0.24 eV.", "Among measured and predicted phases the hull is of SnO2 (P4_2/mnm), Pb and Sn, and lies 78 meV per atom below the end members in this structure, from which the mixing energy is taken.", "The structure is the supercell's average, in PbO's symmetry, and the atoms lie up to 0.15 Å from its sites. A learned potential took the relaxation's first steps, and DFT finished it."]}, "run_times": {"this_property": ["r²SCAN+rVV10 single point, 2 runs (4 atoms): 2 s (72 k-points) and 3 s (96 k-points, spin-polarised) on 4 vCPUs (AMD EPYC).", "r²SCAN+rVV10 relaxation, 3 runs (4 atoms): from 3 s (108 k-points, 4 steps) to 4 s (490 k-points, 2 steps) on 4 vCPUs (AMD EPYC), summing to 11 s.", "r²SCAN+rVV10 single point with band energies, 2 runs (4 atoms, 108 k-points): 3 s (bands at 13 k-points) and 5 s (bands at 89 k-points) on 4 vCPUs (AMD EPYC).", "r²SCAN+rVV10+SOC single point with band energies (4 atoms, 72 k-points, bands at 13 k-points): 3 s on 4 vCPUs (AMD EPYC).", "The learned potential PET-MAD, first guess at the structure, which DFT may not use (4 atoms): 8 s on 4 vCPUs (Intel Xeon).", "r²SCAN+rVV10 single point, 5 runs (4 atoms): from 3 s (192 k-points, light settings) to 7 s (108 k-points, spin-polarised) on 4 vCPUs (AMD EPYC), summing to 24 s.", "r²SCAN+rVV10 relaxation, 3 runs (4 atoms): from 5 s (588 k-points, 2 steps) to 6 s (588 k-points, 6 steps) on 4 vCPUs (AMD EPYC), summing to 17 s.", "r²SCAN+rVV10 relaxation (128 atoms, 2×2×2 k-mesh, 7 steps): 3.3 min on 16 vCPUs (Intel Xeon).", "r²SCAN+rVV10 single point with band energies, 4 runs (4 atoms): from 3 s (320 k-points, bands at 12 k-points) to 5 s (320 k-points, bands at 175 k-points) on 4 vCPUs (AMD EPYC), summing to 14 s.", "r²SCAN+rVV10 single point with band energies, 2 runs: 3 s (4 atoms, 320 k-points, bands at 899 k-points) and 23 s (128 atoms, 1 k-point, bands at 3 k-points) on 16 vCPUs (AMD EPYC).", "The learned potential PET-MAD, relaxations of the shaken end members, with the choice of their supercell (128 atoms): 71 s on 4 vCPUs (Intel Xeon).", "HSE06 single point with band energies, 4 runs (4 atoms, bands at 3 k-points): from 4 s to 15 s (both of those: 216 k-points) on 16 vCPUs, summing to 37 s.", "icet and the learned potential PET-MAD, search for a special quasirandom structure, and its relaxation to start DFT from (128 atoms): 79 s on 4 vCPUs (Intel Xeon).", "r²SCAN+rVV10+SOC single point with band energies, 2 runs (4 atoms, 32 k-points, bands at 3 k-points): 5 s each on 4 vCPUs (AMD EPYC).", "r²SCAN+rVV10+SOC single point with band energies (128 atoms, 1 k-point, bands at 2 k-points): 1.8 min on 16 vCPUs (AMD EPYC).", "HSE06 single point with unfolded bands (128 atoms, 1 k-point, bands at 3 k-points): 47 min on 32 vCPUs (Intel Xeon).", "Together these used 27 vCPU-hours.", "Of these, the runs added for a random alloy's supercell (methods run: r²SCAN+rVV10, a learned potential, HSE06, r²SCAN+rVV10+SOC) used 27 vCPU-hours.", "A calculation may also rest on runs that weren't added for it.", "Its runs, timed or not, include those on its pure end members."]}}